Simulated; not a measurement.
{"formula": "C13H16AgBrN2", "space_group": "P-1", "property": "band gap under pressure", "method": {"name": "r²SCAN+rVV10, from cells of slightly less and more volume with the shape and atoms relaxed, at 0 K", "program": "dft", "known_error": "In our tests of r²SCAN on nine mostly stiff crystals without moments, the gap's dE/d ln V was on average 1.0 eV from the measured one and its dE/dP 7 meV per GPa, though a soft crystal's error per GPa can be many times that."}, "notes": ["Its molecules, chains or layers are only weakly bound to one another, so the modulus, and any slope per GPa, is rough.", "The remaining notes are on the crystal's structure and ground state.", "r²SCAN+rVV10 puts Cu's and Ag's filled d levels too high, so such a compound's gap is typically 0.6 to 1.1 eV too narrow, and can close."], "caution": "Some of these results are doubtful; see the notes after them.", "values": {"gap_slope_with_pressure_meV_per_GPa": -85.7, "gap_slope_with_log_volume_eV": 0.76, "least_direct_gap_slope_with_log_volume_eV": 1.84, "hydrostatic_bulk_modulus_GPa": 8.9}, "structure": {"cell": {"a": 8.039, "b": 9.325, "c": 10.105, "alpha": 84.2, "beta": 72.64, "gamma": 67.39}, "sites": [["Ag", "2i", 0.2432, 0.0962, 0.105], ["C", "2i", 0.0008, 0.2859, 0.1916], ["C", "2i", 0.0083, 0.1288, 0.6463], ["C", "2i", 0.0157, 0.2687, 0.434], ["C", "2i", 0.0774, 0.803, 0.4577], ["C", "2i", 0.1103, 0.6267, 0.018], ["C", "2i", 0.183, 0.1275, 0.6427], ["C", "2i", 0.1877, 0.2769, 0.4298], ["C", "2i", 0.238, 0.5368, 0.6553], ["C", "2i", 0.2644, 0.8075, 0.4503], ["C", "2i", 0.2736, 0.5084, 0.7802], ["C", "2i", 0.2772, 0.0456, 0.7513], ["C", "2i", 0.2699, 0.2024, 0.5339], ["C", "2i", 0.2777, 0.3678, 0.3215], ["N", "2i", 0.0696, 0.6622, 0.6743], ["N", "2i", 0.1258, 0.6173, 0.8717], ["H", "2i", -0.0378, 0.6754, 0.0754], ["H", "2i", 0.0627, 0.9279, 0.2694], ["H", "2i", 0.1751, 0.51, 0.0543], ["H", "2i", 0.1817, 0.6996, 0.0336], ["H", "2i", 0.1794, 0.4875, 0.3183], ["H", "2i", 0.1805, 1.0145, 0.8396], ["H", "2i", 0.2791, 0.8134, 0.5533], ["H", "2i", 0.3137, 0.4793, 0.5562], ["H", "2i", 0.2829, 0.9078, 0.3916], ["H", "2i", 0.3359, 0.1161, 0.7892], ["H", "2i", 0.3786, 0.7037, 0.3968], ["H", "2i", 0.3245, 0.3173, 0.2176], ["H", "2i", 0.3862, 0.4197, 0.8133], ["H", "2i", 0.4013, 0.3713, 0.3431], ["H", "2i", 0.405, 0.2043, 0.5311], ["H", "2i", 0.3955, 0.938, 0.7101], ["Br", "2i", 0.4458, 0.8125, 0.0447]], "relaxed_in": "r²SCAN+rVV10", "starting_structure": "a measured one from the Crystallography Open Database"}, "ground_state": {"method": "r²SCAN+rVV10", "program": "dft", "energy_above_hull_meV_per_atom": 172, "band_gap_eV": 3.54, "magnetic_order": "none"}, "notes_on_the_results": {"notes": ["With 2% less and more volume (steps of 0.02 in ln V), and the shape and atoms relaxed, the pressure changes by +0.19 and −0.17 GPa, which is a bulk modulus of 8.9 GPa. Each 1% of volume changes a by 0.10%, b by 0.86% and c by 0.21%, and the angles too.", "The r²SCAN+rVV10 gap changes by −14 meV when squeezed and by +17 meV when stretched, so dE/d ln V is 0.76 eV and dE/dP is −85.7 meV per GPa.", "The least direct gap changes by −40 meV when squeezed and by +33 meV when stretched, so its dE/d ln V is 1.84 eV and its dE/dP is −206.4 meV per GPa.", "A slope of under 1 eV in the volume is within the method's error, so even its sign is unsure."]}, "run_times": {"this_property": ["r²SCAN+rVV10 relaxation in a fixed cell, 11 runs (66 atoms, 75 k-points): from 31 s (1 step) to 4.3 min (11 steps) on 16 vCPUs, summing to 29 min.", "r²SCAN+rVV10 single point with band energies, 3 runs (66 atoms, 18 k-points, bands at 66 k-points): 18 to 54 s each on 16 vCPUs, summing to 92 s.", "Together these used 8.2 vCPU-hours."]}}